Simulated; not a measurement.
{"formula": "V3MnRu2", "space_group": "P4/mmm", "property": "Mössbauer parameters", "of": {"nucleus": "99Ru"}, "method": {"name": "r²SCAN", "program": "dft", "known_error": "In our tests its isomer shifts missed 11 measured ones by 0.06 mm/s on average, of a range of 1.9."}, "notes": ["The parameters are for atoms at rest. Velocities are for the γ ray of 89.4 keV. The coupling is eQVzz, for the excited level's tabulated quadrupole moment Q of +231 mb (Stone, IAEA, INDC(NDS)-0833, 2021).", "The hyperfine field rests on the calculated magnetic order, leaves out its orbital and dipolar parts, which can be as large, and isn't given as a value. In our tests on two oxides, with parallel spins, it was 0.9 and 2.9 times the measured one.", "The isomer shift is against Ru metal, from the density at the nucleus by a straight line that is fitted to the measured shifts of 11 sites. Four of those are complex ions, which we calculated in salts of our own choice. We haven't compared this nucleus's calculated couplings with measured ones.", "The gradients are those of the magnetic state, whose order, uneven filling of the orbitals or slight distortion can give a site a gradient or an asymmetry that the structure's symmetry forbids.", "The remaining notes are on the crystal's structure and ground state.", "r²SCAN can give a metal moments that are too large, or that the real one lacks, and can choose the wrong order."], "structure": {"cell": {"a": 2.986, "c": 8.942}, "sites": [["V", "1a", 0, 0, 0], ["V", "2g", 0, 0, 0.3385], ["Mn", "1d", 0.5, 0.5, 0.5], ["Ru", "2h", 0.5, 0.5, 0.1674]], "relaxed_in": "r²SCAN", "starting_structure": "a calculated one from the Alexandria database"}, "values": {"sites": {"Ru": {"isomer_shift_mm_per_s": 0.08, "quadrupole_coupling_mm_per_s": 0.03, "Vzz_1e21_V_per_m2": 0.36, "asymmetry": 0, "Vzz_axis": "along c", "contact_hyperfine_field_T": null}}}, "ground_state": {"method": "r²SCAN", "program": "dft", "energy_above_hull_meV_per_atom": 48, "magnetic_order": "ferrimagnetic"}, "notes_on_the_results": {"notes": ["At Ru the calculation gives a contact hyperfine field of −1.3 T, counted as positive along the crystal's net spin moment.", "By Löwdin's projections, Ru's d orbitals hold 7.37 electrons, and dxy + dx²−y² − (dxz + dyz)/2 − dz² is 0.00, with z along the axis of Vzz. These counts move charge from anions to cations, so they compare only between sites with like neighbours, and to about 0.03 electron. A positive imbalance makes Vzz more positive, but uneven p orbitals, which aren't counted, often outweigh it."]}, "run_times": {"this_property": ["r²SCAN single point with electric field gradients, 2 runs (6 atoms, spin-polarised): 37 s (2,250 k-points) and 53 s (4,800 k-points) on 16 vCPUs (AMD EPYC).", "r²SCAN single point (6 atoms, 1,152 k-points, spin-polarised): 58 s on 4 vCPUs (AMD EPYC).", "Together these used 28 vCPU-minutes."]}}